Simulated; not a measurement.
{"formula": "ZnAlAsSe", "space_group": "R3m", "property": "surface energy and band edges", "of": {"face": "(0 1 -1 5)", "terminations": ["Zn, with Se at 0.27 Å beneath it as cut", "As, with Al at 0.36 Å beneath it as cut"]}, "method": {"name": "r²SCAN on a slab", "program": "dft"}, "notes": ["The cut breaks 2.9 Al–As (2.44 Å), 2.9 Al–Se (2.44 Å) and 2.9 Zn–Se (2.49 Å) bonds per nm², for the two new faces together.", "The slab's two sides differ, so its energy and stress are their means, and any pair of numbers is in the order of the terminations.", "The slab is bare and stoichiometric. A learned potential (PET-OMat) chose its cut.", "The remaining notes are on the crystal's structure and ground state.", "The gap in r²SCAN is typically 20 to 30% too narrow, by our tests."], "caution": "Some of these results are doubtful; see the notes after them.", "values": {"mean_surface_energy_J_per_m2": null, "ionisation_energy_eV": null, "electron_affinity_eV": null}, "structure": {"cell": {"a": 4.011, "c": 19.629}, "sites": [["Zn", "3a", 0, 0, 0], ["Al", "3a", 0, 0, 0.496], ["As", "3a", 0, 0, 0.1234], ["Se", "3a", 0, 0, 0.6205]], "relaxed_in": "r²SCAN", "starting_structure": "a calculated one, made by putting other elements into a structure from the Materials Project or the Crystallography Open Database and relaxing it with the learned potential PET-OMat", "slab": {"atoms": 32, "thickness_A": 20.8, "surface_cell": {"a": 4.01, "b": 8.96, "gamma": 77.1}}}, "ground_state": {"method": "r²SCAN", "program": "dft", "energy_above_hull_meV_per_atom": 1, "magnetic_order": "none"}, "notes_on_the_results": {"notes": ["As cut, the slab has an electric field inside, from a polar cut or from charge that passes between its sides, and it wasn't relaxed. Another termination of this face needn't have one. Such a field tilts a slab's levels, and makes its energy depend on its thickness. So its figures are unreliable, and none is given as a value."], "on_the_method": {"known_error": "None applies, since it gives no value."}}, "run_times": {"this_property": ["The learned potential PET-OMat, first guess at the structure, which DFT may not use (4 atoms): 8 s on 4 vCPUs (AMD EPYC).", "The learned potential PET-OMat, screening and relaxations of candidate slabs, 5 runs (at most 128 atoms): from 31 s (1 face) to 2.1 min (12 faces) on 16 vCPUs, summing to 4.8 min.", "r²SCAN relaxation in a fixed cell, 2 runs (9 k-points, cell with vacuum): 25 s (28 atoms, 4 steps) and 34 s (40 atoms, 5 steps) on 16 vCPUs (AMD EPYC).", "r²SCAN single point, 10 runs: from 4 s (4 atoms, 108 k-points) to 98 s (4 atoms, 2,450 k-points) on 4 vCPUs (AMD EPYC), summing to 4.5 min.", "r²SCAN single point, 10 runs: from 22 s (40 atoms, 9 k-points, cell with vacuum) to 3.9 min (56 atoms, 49 k-points, cell with vacuum) on 16 vCPUs (AMD EPYC), summing to 15 min.", "r²SCAN single point with band energies (40 atoms, 9 k-points, bands at 20 k-points, cell with vacuum): 52 s on 16 vCPUs (AMD EPYC).", "r²SCAN single point with band energies (4 atoms, 108 k-points, bands at 1 k-point): 3 s on 4 vCPUs (AMD EPYC).", "HSE06 single point (4 atoms, 108 k-points): 9 s on 16 vCPUs (AMD EPYC).", "HSE06 single point (28 atoms, 4 k-points, cell with vacuum): 4.2 min on 16 vCPUs (AMD EPYC).", "Together these used 7.2 vCPU-hours.", "These runs were for 6 cuts of its faces together."]}}